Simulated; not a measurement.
{"formula": "La6FeNi2", "space_group": "P2_1/c", "property": "Bader charges", "method": {"name": "r²SCAN, with Bader's analysis of the density", "program": "our DFT code", "known_error": "In our tests on over 100 crystals, our DFT code's and VASP's mean charges of an element differed by 0.01 e in the median, and by about 0.3 e at most, in perchlorates, where our DFT code's match a calculation with all the electrons."}, "notes": ["A Bader charge is not an oxidation state: in a salt it's usually smaller, and in an alloy it also counts how the atoms share the space.", "Our own script averages the atoms' charges, and gives any maximum of the density on a bond between two like atoms of a non-metal or metalloid to those atoms.", "Electrons between the atoms, as in an electride, count as an atom's unless the density has a maximum there.", "The remaining notes are on the crystal's structure and ground state.", "r²SCAN puts the magnetic metals Cr, Fe and Co too low in energy beside many of their compounds, so one that has been made can seem unstable, most of all where that element is among its competing phases."], "caution": "The crystal's structure or ground state is in some doubt; see the notes after the results.", "structure": {"cell": {"a": 6.752, "b": 7.306, "c": 12.231, "beta": 120.82}, "sites": [["La", "4e", 0.0919, 0.06, 0.2482], ["La", "4e", 0.2562, 0.6849, 0.0812], ["La", "4e", 0.3795, 0.1725, 0.0681], ["Fe", "2a", 0, 0, 0], ["Ni", "4e", 0.319, 0.1079, 0.7705]], "relaxed_in": "r²SCAN", "starting_structure": "a calculated one from the Alexandria database"}, "values": {"mean_charges_e": {"La": 0.76, "Fe": -1.41, "Ni": -1.57}, "mean_basin_volumes_Å3": {"La": 30.3, "Fe": 22.4, "Ni": 27.4}}, "ground_state": {"method": "r²SCAN", "program": "our DFT code", "energy_above_hull_meV_per_atom": 138, "magnetic_order": "antiferromagnetic", "kind_of_order_is_decided_in_this_method": false}, "notes_on_the_results": {"notes": ["The remaining notes are on the crystal's structure and ground state.", "The magnetic order is undecided, since the lowest states are too close to rank with confidence. DFT often gives a metal weak moments that the real one lacks, so this one's may not be real."]}, "run_times": {"this_property": ["Our DFT code, r²SCAN single point with Bader charges (18 atoms, 180 k-points, spin-polarised): 27 min on 32 vCPUs (Intel Xeon)."]}}